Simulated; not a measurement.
{"formula": "Cu3Al", "space_group": "Immm", "property": "electric field gradients and quadrupole couplings", "method": {"name": "r²SCAN", "program": "dft", "known_error": "In our tests on 74 crystals, 83 quadrupole couplings of various elements lay typically 10% from the measured ones, and within 25% four times in five, though small ones can be far off."}, "notes": ["The gradients are for atoms at rest. Vzz is the tensor's principal value of largest size. A coupling is the size of eQVzz/h, for the isotope's tabulated quadrupole moment Q (Stone, IAEA, INDC(NDS)-0833, 2021). A site's number counts its element's sites in the structure's order."], "caution": "Some of these results are doubtful; see the notes after them.", "values": {"sites": {"Cu1": {"Vzz_1e21_V_per_m2": -3.16, "asymmetry": 0.03, "Vzz_axis": "along c", "isotope": "63Cu", "quadrupole_coupling_size_MHz": 16.8, "highest_NQR_line_MHz": 8.41}, "Cu2": {"Vzz_1e21_V_per_m2": 0.66, "asymmetry": 0.39, "Vzz_axis": "along c", "isotope": "63Cu", "quadrupole_coupling_size_MHz": 3.53, "highest_NQR_line_MHz": 1.81}, "Al": {"Vzz_1e21_V_per_m2": -0.07, "asymmetry": 0.16, "isotope": "27Al", "quadrupole_coupling_size_MHz": 0.237, "highest_NQR_line_MHz": 0.071}}}, "structure": {"cell": {"a": 3.586, "b": 3.634, "c": 7.397}, "sites": [["Cu", "2a", 0, 0, 0], ["Cu", "4j", 0.5, 0, 0.2498], ["Al", "2c", 0.5, 0.5, 0]], "relaxed_in": "r²SCAN", "starting_structure": "a calculated one from the Alexandria database"}, "ground_state": {"method": "r²SCAN", "program": "dft", "energy_above_hull_meV_per_atom": 2, "magnetic_order": "none"}, "notes_on_the_results": {"notes": ["At Cu2, a coarser mesh of k-points changes the gradient by 11%.", "By Löwdin's projections, Cu1's d orbitals hold 9.75 electrons, and dxy + dx²−y² − (dxz + dyz)/2 − dz² is −0.04, with z along the axis of Vzz; Cu2's d orbitals hold 9.75 electrons, and dxy + dx²−y² − (dxz + dyz)/2 − dz² is +0.02, with z along the axis of Vzz. These counts move charge from anions to cations, so they compare only between sites with like neighbours, and to about 0.03 electron. A positive imbalance makes Vzz more positive, but uneven p orbitals, which aren't counted, often outweigh it.", "At Al, a coarser mesh of k-points may change the gradient by up to a quarter, or by 0.04 × 10²¹ V/m² where it is small.", "The remaining notes are on the crystal's structure and ground state.", "The crystal's structure is within 0.1 Å of space group I4/mmm.", "The crystal's relaxation began in space group Imm2 with 4 atoms in the primitive cell, and ended within 0.03 Å of the higher symmetry of space group Immm."]}, "run_times": {"this_property": ["r²SCAN single point with electric field gradients, 2 runs (4 atoms): 13 s (8,192 k-points) and 26 s (21,296 k-points) on 16 vCPUs (AMD EPYC).", "r²SCAN single point (4 atoms, 4,320 k-points): 29 s on 4 vCPUs (AMD EPYC).", "Together these used 12 vCPU-minutes."]}}